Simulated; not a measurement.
{"material": "amorphous Zn₆₃In₃₇ oxide", "family": "amorphous oxide semiconductors", "design": {"base": "In", "second": "Zn", "second_percent": 63, "third": null, "third_percent": 0, "fourth": null, "fourth_percent": 0}, "nominal_atomic_percent": {"In": 16.93, "O": 54.23, "Zn": 28.83}, "method": "One cell of this glass, which learned potentials quenched from the melt and DFT then relaxed. One cell's values scatter about the glass's. Springs kept the hot anions from pairing. So fast a quench leaves more disorder than a real glass has, and the composition may really crystallise or unmix. VASP then calculated the cells in r²SCAN+rVV10 at one k-point, without spin. A cell counts as relaxed if no force is over 0.15 eV/Å. A learned potential proposes how the ions follow a strain or a field, and directions in which it slides are pinned. That can leave one cell's modulus a fifth too high. The moduli are Voigt's averages, an upper bound. Neighbours are counted within 1.32 times the cation's usual distance to its three nearest anions, and their means are over the cations. The mean bond length averages each kind of bond's median. The formation energy is from the elements' crystals and molecules, whose runs had their own cutoff and k-meshes, with no correction. The electrons' responses are plain r²SCAN's. The spectrum is of independent electrons on a finer mesh, with the empty bands raised by HSE06's shift. Tauc's line is fitted where α is 30,000 to 200,000 per cm, and no gap is given where it ends well below the cells' lowest transitions. The index is at 633 nm, from ε∞ in a finite field, with that spectrum's dispersion.", "check_against_measurements": {"summary": "Against measurements on dense films and bulk glasses of oxides and oxynitrides, this method's mean error, and its root-mean-square error in a change, were: density 1% low and 5% (45 cases); Young's modulus 18% low and 21% (29 cases); index 1% high and 3% (34 cases); dielectric constant κ 3% low and 37% (76 cases); Tauc gap 13% low and 23% (31 cases, and 1 with no value). Over amorphous materials of all sorts, they were 1% high and 2% for 50 bond lengths, and 1% high and 13% for 53 coordination numbers. No formation energy or thermal conductivity was compared.", "properties": {"density": {"bar": "met", "least_change_taken_as_resolved": "12%"}, "Young's modulus": {"bar": "missed, with an error in a change of 21% (23% among films), against a bar of 11% and 64% for predicting no change", "least_change_taken_as_resolved": "26%"}, "refractive index": {"bar": "missed, with an error in a change of 4.1% among films, against a bar of 3.5% and 19% for predicting no change", "least_change_taken_as_resolved": "7%"}, "dielectric constant κ": {"bar": "missed, with an error in a change of 37% (45% among films), against a bar of 15% and 90% for predicting no change", "least_change_taken_as_resolved": "57%"}, "mean bond length": {"bar": "missed, with an error in a change of 2.7% among films, against a bar of 2% and 22% for predicting no change", "least_change_taken_as_resolved": "4%"}, "mean coordination number": {"bar": "missed, with an error in a change of 13% (15% among films), against a bar of 10% and 69% for predicting no change", "least_change_taken_as_resolved": "17%"}}}, "atoms_in_the_cell": {"In": 18, "O": 56, "Zn": 29}, "density_g_per_cm3": 6.209, "youngs_modulus_gpa": 99.136, "mean_coordination": 4.681, "mean_bond_length_angstrom": 2.069, "formation_energy_ev_per_atom": -1.628, "bulk_modulus_gpa": 107.781, "shear_modulus_gpa": 36.807, "failures": [], "structure_from_the_learned_potential": {"cubic_cell_side_angstrom": 10.942, "positions_angstrom": {"In": [[3.079, 3.294, 0.205], [8.104, 5.311, 8.298], [0.068, 1.81, 10.002], [8.713, 7.823, 10.572], [4.147, 9.352, 3.526], [6.733, 8.806, 1.865], [4.721, 8.939, 10.464], [10.653, 4.704, 0.141], [9.831, 10.648, 1.602], [9.558, 8.089, 3.596], [6.439, 6.441, 5.078], [7.73, 1.303, 3.429], [5.256, 3.867, 7.852], [8.408, 1.165, 7.506], [5.821, 3.778, 2.534], [9.736, 8.966, 6.699], [2.59, 0.087, 0.647], [5.694, 5.746, 10.639]], "O": [[10.448, 1.185, 8.063], [2.954, 8.037, 6.256], [4.223, 6.992, 9.489], [5.334, 7.365, 1.013], [0.119, 9.29, 2.681], [3.636, 1.776, 1.534], [6.926, 9.247, 10.697], [7.185, 6.945, 9.321], [2.596, 10.643, 3.031], [0.163, 8.612, 8.153], [3.784, 4.935, 6.765], [0.556, 0.727, 0.889], [8.342, 6.322, 4.173], [2.162, 1.581, 9.993], [9.707, 6.118, 9.879], [5.231, 9.597, 8.404], [2.902, 7.65, 3.132], [5.139, 5.396, 3.803], [0.373, 10.33, 5.822], [2.613, 8.979, 0.19], [7.617, 3.433, 3.744], [9.501, 2.876, 0.072], [4.457, 0.257, 10.301], [8.553, 7.638, 1.733], [10.097, 3.936, 5.156], [7.131, 4.808, 1.106], [6.04, 7.937, 6.428], [9.366, 6.553, 7.144], [9.675, 9.698, 10.697], [0.497, 3.828, 9.268], [4.614, 2.649, 4.288], [4.329, 4.72, 1.201], [2.721, 10.824, 7.285], [7.427, 1.283, 9.426], [5.946, 8.192, 3.731], [0.064, 7.341, 4.941], [6.678, 2.042, 1.571], [1.392, 1.869, 4.004], [1.453, 2.899, 6.818], [6.626, 4.201, 9.449], [8.602, 9.239, 5.033], [7.985, 10.39, 2.552], [6.726, 4.862, 6.547], [8.18, 9.945, 7.86], [4.996, 1.795, 7.536], [2.036, 5.067, 4.226], [3.732, 3.881, 9.314], [1.803, 6.195, 8.519], [1.309, 3.653, 1.249], [9.74, 1.588, 2.882], [5.072, 10.47, 5.162], [8.717, 3.349, 7.529], [1.312, 6.457, 0.861], [5.007, 10.035, 1.736], [7.417, 1.441, 5.625], [10.173, 5.058, 2.232]], "Zn": [[3.819, 4.411, 4.908], [5.779, 0.458, 8.848], [1.972, 7.055, 4.809], [4.259, 6.438, 2.356], [5.368, 1.417, 5.644], [9.881, 5.822, 5.422], [8.289, 5.729, 2.276], [1.562, 8.25, 1.73], [3.347, 1.142, 8.581], [10.931, 6.699, 8.369], [10.608, 3.284, 7.523], [6.729, 9.374, 5.196], [4.27, 9.516, 6.728], [6.765, 8.421, 8.133], [0.608, 2.148, 2.252], [3.537, 6.719, 7.614], [1.302, 5.277, 2.446], [1.62, 9.207, 7.136], [8.177, 10.514, 9.866], [7.59, 2.994, 10.845], [2.397, 6.879, 10.27], [3.231, 1.586, 3.445], [2.177, 4.252, 8.178], [0.969, 10.632, 4.065], [5.365, 0.836, 1.005], [9.567, 3.553, 3.273], [1.09, 3.505, 5.006], [7.964, 3.547, 5.671], [1.094, 0.94, 6.784]]}}, "structure_relaxed_by_dft": {"cubic_cell_side_angstrom": 10.912, "positions_angstrom": {"In": [[3.079, 3.283, 0.209], [8.09, 5.291, 8.296], [0.069, 1.804, 9.958], [8.697, 7.803, 10.525], [4.122, 9.308, 3.511], [6.712, 8.764, 1.85], [4.718, 8.913, 10.425], [10.634, 4.695, 0.147], [9.798, 10.635, 1.589], [9.514, 8.069, 3.581], [6.419, 6.431, 5.067], [7.714, 1.283, 3.438], [5.244, 3.858, 7.838], [8.392, 1.165, 7.486], [5.804, 3.756, 2.542], [9.717, 8.942, 6.684], [2.587, 0.075, 0.645], [5.655, 5.713, 10.603]], "O": [[10.429, 1.184, 8.022], [2.95, 8.025, 6.221], [4.215, 6.986, 9.451], [5.313, 7.337, 1.0], [0.097, 9.265, 2.667], [3.63, 1.767, 1.534], [6.918, 9.235, 10.668], [7.154, 6.923, 9.304], [2.577, 10.596, 2.998], [0.158, 8.604, 8.167], [3.775, 4.919, 6.749], [0.563, 0.719, 0.878], [8.318, 6.305, 4.164], [2.16, 1.6, 9.962], [9.661, 6.078, 9.845], [5.225, 9.579, 8.383], [2.872, 7.619, 3.111], [5.136, 5.382, 3.792], [0.368, 10.295, 5.805], [2.584, 8.935, 0.151], [7.606, 3.418, 3.75], [9.493, 2.858, 0.091], [4.437, 0.259, 10.269], [8.536, 7.604, 1.712], [10.093, 3.91, 5.199], [7.1, 4.778, 1.107], [6.004, 7.93, 6.405], [9.32, 6.556, 7.124], [9.669, 9.666, 10.667], [0.479, 3.826, 9.225], [4.616, 2.642, 4.265], [4.314, 4.699, 1.213], [2.732, 10.794, 7.241], [7.424, 1.299, 9.412], [5.931, 8.164, 3.717], [0.046, 7.335, 4.936], [6.668, 2.021, 1.592], [1.396, 1.846, 4.001], [1.49, 2.894, 6.802], [6.611, 4.176, 9.431], [8.584, 9.237, 5.018], [7.955, 10.35, 2.536], [6.698, 4.871, 6.55], [8.166, 9.924, 7.849], [4.979, 1.793, 7.531], [2.037, 5.061, 4.216], [3.753, 3.936, 9.32], [1.798, 6.189, 8.477], [1.31, 3.648, 1.249], [9.725, 1.567, 2.901], [5.049, 10.447, 5.113], [8.677, 3.339, 7.513], [1.268, 6.436, 0.836], [4.971, 9.986, 1.709], [7.385, 1.417, 5.615], [10.15, 5.033, 2.25]], "Zn": [[3.821, 4.408, 4.896], [5.783, 0.461, 8.831], [1.951, 7.042, 4.802], [4.228, 6.41, 2.343], [5.326, 1.407, 5.64], [9.853, 5.799, 5.41], [8.267, 5.7, 2.265], [1.527, 8.232, 1.717], [3.331, 1.121, 8.56], [10.898, 6.677, 8.34], [10.58, 3.298, 7.458], [6.716, 9.366, 5.17], [4.284, 9.476, 6.702], [6.756, 8.398, 8.104], [0.613, 2.142, 2.242], [3.54, 6.709, 7.584], [1.309, 5.28, 2.443], [1.617, 9.191, 7.138], [8.173, 10.505, 9.855], [7.578, 2.986, 10.838], [2.368, 6.921, 10.222], [3.234, 1.555, 3.441], [2.181, 4.245, 8.172], [0.945, 10.6, 4.037], [5.361, 0.823, 1.006], [9.553, 3.538, 3.303], [1.117, 3.495, 4.988], [7.898, 3.53, 5.673], [1.102, 0.95, 6.73]]}}, "run_times": ["melt and quench on the learned potential PET-MAD-S 1.6 (with VASP's single points, to correct its pressure), 3 runs (96 to 103 atoms): 2,224 to 2,849 s each on 16 vCPUs (AMD EPYC, Intel Xeon).", "r²SCAN+rVV10 relaxation in VASP, 6 runs (96 to 103 atoms): 803 to 5,105 s each on 16 vCPUs (AMD EPYC, Intel Xeon).", "r²SCAN response to a field in VASP, 4 runs (96 to 103 atoms): 1,888 to 3,386 s each on 16 vCPUs (AMD EPYC, Intel Xeon).", "r²SCAN response to a field in VASP (again, by damped steps, as the Born charges had missed their sum rule), 2 runs (96 to 103 atoms): 3,938 to 5,159 s each on 16 vCPUs (AMD EPYC).", "r²SCAN+rVV10 force constants in VASP, 4 runs (96 to 103 atoms): 1,942 to 5,936 s each on 16 vCPUs (AMD EPYC).", "r²SCAN+rVV10 elastic constants in VASP, 6 runs (96 to 103 atoms): 2,015 to 9,313 s each on 16 vCPUs (AMD EPYC, Intel Xeon).", "HSE06 levels in VASP, 4 runs (96 to 103 atoms): 260 to 401 s each on 16 vCPUs (AMD EPYC, Intel Xeon).", "r²SCAN optical spectrum in VASP, 4 runs (96 to 103 atoms): 1,492 to 3,112 s each on 16 vCPUs (AMD EPYC).", "melt and quench on the learned potential PET-MAD-S 1.6, 3 runs (96 to 103 atoms): 2,442 to 2,685 s each on 16 vCPUs (AMD EPYC, Intel Xeon)."]}